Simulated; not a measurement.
{"formula": "RbGa3", "space_group": "I-4m2", "property": "Bader charges", "method": {"name": "r²SCAN, with Bader's analysis of the density", "program": "our DFT code", "known_error": "In our tests on over 100 crystals, our DFT code's and VASP's mean charges of an element differed by 0.01 e in the median, and by about 0.3 e at most, in perchlorates, where our DFT code's match a calculation with all the electrons."}, "notes": ["Sites are numbered by element in the order of the structure's list, and are given only where an element's atoms differ by 0.05 e or more.", "A Bader charge is not an oxidation state: in a salt it's usually smaller, and in an alloy it also counts how the atoms share the space.", "Our own script averages the atoms' charges, and gives any maximum of the density on a bond between two like atoms of a non-metal or metalloid to those atoms."], "caution": "The crystal's structure or ground state is in some doubt; see the notes after the results.", "values": {"mean_charges_e": {"Rb": 0.73, "Ga": -0.24}, "charges_of_unlike_sites_e": {"Ga1": -0.15, "Ga2": -0.23, "Ga3": -0.28}, "mean_basin_volumes_Å3": {"Rb": 26.9, "Ga": 24.0}}, "structure": {"cell": {"a": 6.296, "c": 14.94}, "sites": [["Rb", "2a", 0, 0, 0], ["Rb", "4f", 0, 0.5, 0.1278], ["Ga", "2b", 0, 0, 0.5], ["Ga", "8i", 0.2071, 0, 0.2236], ["Ga", "8i", 0.3068, 0, 0.3911]], "relaxed_in": "r²SCAN", "starting_structure": "a calculated one from the Materials Project"}, "ground_state": {"method": "r²SCAN", "program": "our DFT code", "energy_above_hull_meV_per_atom": 0, "magnetic_order": "none"}, "notes_on_the_results": {"notes": ["The remaining notes are on the crystal's structure and ground state.", "In r²SCAN, a gap as narrow as this crystal's is often half the real one, or less."]}, "run_times": {"this_property": ["Our DFT code, r²SCAN single point with Bader charges (12 atoms, 147 k-points): 23 s on 4 vCPUs (AMD EPYC)."]}}